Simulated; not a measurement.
{"formula": "IrTe6Br3", "space_group": "R-3c", "property": "phonon spectrum", "method": {"name": "harmonic phonons by finite displacements in r²SCAN+rVV10", "program": "The DFT code for the forces and phonopy 4.13 for the interpolation, with our own scripts for the force constants and sums", "known_error": "In our tests of r²SCAN on insulators without moments, the highest optical frequency at Γ, without any longitudinal shift, was typically 1.3% from the measured one (91 crystals) and the entropy at 298 K 1.2% (62), with nine in ten within about 6 and 4%, but one soft polar mode was 30% too low."}, "notes": ["The force constants are from frozen waves at 4 distinct wavevectors, on a superlattice that is at least 18 Å across.", "The LO–TO splitting is from Born charges and ε∞ found by perturbation theory with r²SCAN.", "The optical frequencies at Γ are without the shift of the longitudinal modes.", "The sums over the modes are given whether or not the crystal survives to each temperature, and leave out anharmonicity and thermal expansion.", "An instability between the calculated wavevectors could be missed, as could a weak one to a uniform strain.", "The Debye temperature is that of a Debye spectrum with the same mean frequency, and can lie far from the usual one, which rests on the sound waves.", "Wavevectors q are in the reciprocal axes of the conventional cell. After ≡ comes the shortest equivalent one.", "The values leave out spin–orbit coupling.", "The remaining notes are on the crystal's structure and ground state.", "In our tests on compounds of Rh, Ir, Pd, Pt or Au with oxygen or a halogen, the gap in r²SCAN+rVV10 was typically 30 to 50% narrower than HSE06's, which may itself be too wide.", "With spin–orbit coupling a gap in r²SCAN+rVV10 is usually too narrow, so it needn't be nearer the real one than the gap without."], "caution": "Some of these results are doubtful; see the notes after them.", "structure": {"cell": {"a": 14.773, "c": 9.832}, "sites": [["Ir", "6a", 0, 0, 0.25], ["Te", "36f", 0.0746, 0.1715, 0.0951], ["Br", "18e", 0.7296, 0, 0.25]], "relaxed_in": "r²SCAN+rVV10", "starting_structure": "a calculated one from the Materials Project"}, "values": {"has_imaginary_modes": false, "highest_frequency_cm-1": 185, "optical_frequencies_at_gamma_cm-1": [22, 29, 29, 29, 39, 39, 43, 60, 60, 64, 64, 65, 76, 80, 80, 89, 89, 91, 91, 100, 100, 100, 104, 104, 114, 114, 116, 120, 120, 122, 122, 129, 129, 130, 130, 130, 130, 136, 146, 146, 155, 155, 157, 157, 162, 164, 164, 165, 165, 165, 174, 174, 177, 177, 178, 179, 179], "highest_longitudinal_frequency_at_gamma_cm-1": 185, "frequencies_at_zone_boundary_cm-1": {"q = (0, 1/2, 1) ≡ (1/2, 1/2, 0)": [14, 23, 25, 29, 34, 34, 37, 39, 42, 47, 55, 58, 62, 66, 69, 80, 84, 85, 89, 89, 92, 93, 98, 100, 105, 107, 109, 110, 112, 118, 123, 123, 125, 126, 126, 129, 129, 130, 130, 136, 136, 146, 148, 155, 155, 156, 157, 162, 163, 165, 167, 168, 169, 170, 175, 178, 178, 178, 182, 185], "q = (1/2, 0, 1/2)": [21, 21, 27, 27, 34, 34, 37, 37, 41, 41, 52, 52, 56, 56, 80, 80, 82, 82, 90, 90, 95, 95, 100, 100, 102, 102, 110, 110, 116, 116, 121, 121, 126, 126, 127, 127, 129, 129, 131, 131, 149, 149, 151, 151, 156, 156, 159, 159, 164, 164, 168, 168, 170, 170, 173, 173, 179, 179, 183, 183], "q = (0, 0, 3/2) ≡ (0, 1, 1/2)": [30, 30, 30, 30, 39, 39, 40, 40, 40, 40, 55, 55, 59, 59, 81, 81, 81, 81, 95, 95, 95, 95, 102, 102, 102, 102, 108, 108, 122, 122, 125, 125, 126, 126, 126, 126, 132, 132, 132, 132, 149, 149, 150, 150, 150, 150, 155, 155, 169, 169, 169, 169, 171, 171, 173, 173, 182, 182, 182, 182]}, "dispersion_cm-1": {"(ζ, 0, 0)": {"ζ = 0": [0, 0, 0, 22, 29, 29, 30, 39, 39, 43, 60, 60, 64, 64, 65, 76, 80, 80, 89, 89, 91, 91, 99, 100, 103, 104, 104, 114, 114, 116, 120, 120, 122, 128, 129, 129, 130, 130, 130, 136, 137, 146, 146, 155, 155, 157, 157, 162, 164, 165, 165, 165, 167, 174, 174, 177, 178, 179, 179, 185], "ζ = 3/4*": [18, 25, 28, 29, 32, 32, 38, 39, 41, 47, 56, 56, 63, 64, 68, 81, 83, 86, 88, 89, 93, 95, 97, 99, 104, 105, 109, 112, 113, 118, 122, 123, 125, 125, 127, 128, 129, 130, 132, 134, 137, 147, 148, 155, 155, 156, 157, 163, 165, 165, 166, 167, 169, 170, 175, 178, 178, 178, 182, 184], "ζ = 3/2": [14, 23, 25, 29, 34, 34, 37, 39, 42, 47, 55, 58, 62, 66, 69, 80, 84, 85, 89, 89, 92, 93, 98, 100, 105, 107, 109, 110, 112, 118, 123, 123, 125, 126, 126, 129, 129, 130, 130, 136, 136, 146, 148, 155, 155, 156, 157, 162, 163, 165, 167, 168, 169, 170, 175, 178, 178, 178, 182, 185]}, "(ζ, ζ, 0)": {"ζ = 0": [0, 0, 0, 22, 29, 29, 30, 39, 39, 43, 60, 60, 64, 64, 65, 76, 80, 80, 89, 89, 91, 91, 99, 100, 103, 104, 104, 114, 114, 116, 120, 120, 122, 128, 129, 129, 130, 130, 130, 136, 137, 146, 146, 155, 155, 157, 157, 162, 164, 165, 165, 165, 167, 174, 174, 177, 178, 179, 179, 185], "ζ = 1/3*": [11, 20, 26, 29, 30, 34, 35, 38, 41, 45, 56, 58, 62, 65, 68, 80, 84, 84, 89, 89, 92, 93, 97, 100, 104, 106, 107, 112, 112, 118, 122, 123, 125, 126, 127, 128, 130, 130, 131, 136, 136, 146, 148, 155, 155, 156, 157, 163, 164, 165, 166, 168, 169, 172, 174, 177, 178, 178, 182, 185], "ζ = 1/2": [14, 23, 25, 29, 34, 34, 37, 39, 42, 47, 55, 58, 62, 66, 69, 80, 84, 85, 89, 89, 92, 93, 98, 100, 105, 107, 109, 110, 112, 118, 123, 123, 125, 126, 126, 129, 129, 130, 130, 136, 136, 146, 148, 155, 155, 156, 157, 162, 163, 165, 167, 168, 169, 170, 175, 178, 178, 178, 182, 185]}, "(0, 0, ζ)": {"ζ = 0": [0, 0, 0, 22, 29, 29, 32, 39, 39, 43, 60, 60, 64, 64, 65, 80, 80, 89, 89, 91, 91, 99, 100, 100, 104, 104, 108, 114, 114, 116, 120, 120, 122, 122, 129, 129, 130, 130, 130, 130, 146, 146, 155, 155, 155, 157, 157, 162, 164, 164, 165, 165, 165, 174, 177, 177, 177, 178, 179, 179], "ζ = 3/4*": [24, 28, 28, 28, 28, 29, 39, 39, 41, 44, 50, 50, 66, 72, 72, 78, 82, 82, 90, 90, 96, 96, 96, 101, 103, 103, 106, 110, 110, 118, 124, 124, 124, 124, 129, 129, 130, 130, 131, 131, 145, 148, 148, 155, 155, 155, 157, 165, 165, 165, 165, 168, 168, 170, 174, 177, 179, 179, 182, 182], "ζ = 3/2": [30, 30, 30, 30, 39, 39, 40, 40, 40, 40, 55, 55, 59, 59, 81, 81, 81, 81, 95, 95, 95, 95, 102, 102, 102, 102, 108, 108, 122, 122, 125, 125, 126, 126, 126, 126, 132, 132, 132, 132, 149, 149, 150, 150, 150, 150, 155, 155, 169, 169, 169, 169, 171, 171, 173, 173, 182, 182, 182, 182]}}, "density_of_states": {"bin_width_cm-1": 10, "percent_of_modes": [0, 1, 5, 7, 4, 3, 3, 3, 6, 6, 7, 5, 13, 4, 4, 8, 10, 8, 4]}, "mean_frequency_cm-1": 111, "mean_frequency_by_element_cm-1": {"Ir": 142, "Te": 121, "Br": 82}, "debye_temperature_of_the_mean_frequency_K": 213, "widest_gap_cm-1": 0, "zero_point_energy_meV_per_atom": 20.7, "vibrational_free_energy_meV_per_atom": {"50 K": 19, "100 K": 12, "200 K": -17, "298 K": -58, "600 K": -227, "1000 K": -511}, "vibrational_entropy_J_per_K_mol_atoms": {"50 K": 8.5, "100 K": 19.7, "200 K": 34.9, "298 K": 44.4, "600 K": 61.6, "1000 K": 74.3}, "isochoric_heat_capacity_J_per_K_mol_atoms": {"50 K": 12.0, "100 K": 19.8, "200 K": 23.4, "298 K": 24.2, "600 K": 24.8, "1000 K": 24.9}, "isochoric_specific_heat_at_298_K_J_per_g_K": 0.202, "mean_on_site_force_constant_N_per_m": {"Ir": 258, "Te": 125, "Br": 39}, "rms_displacement_along_one_axis_at_298_K_Å": null, "rms_displacement_along_one_axis_at_0_K_Å": {"Ir": 0.031, "Te": 0.039, "Br": 0.06}, "rms_displacement_by_axis_at_298_K_Å": null}, "ground_state": {"method": "r²SCAN+rVV10", "program": "dft", "energy_above_hull_meV_per_atom": 0, "magnetic_order": "none"}, "notes_on_the_results": {"notes": ["The zone's boundary is listed only where a wave doubles the cell. The softest mode there has 70% of its kinetic energy on Te, 18% on Ir and 11% on Br.", "The spectrum has no gap wider than 6 cm⁻¹.", "In the interpolation, a few waves near zero frequency give 11% of the atoms' mass-weighted mean square displacement when warm. So the displacements at 298 K are unsettled and may be far off, and those at 0 K and the sums at 50 to 200 K are less sure than the rest.", "The dispersion's lines are in the reciprocal axes of the conventional cell, and run from Γ up to the wave that doubles the primitive cell. A point with * is interpolated, which is least sure for the lowest branches, and can make a real mode imaginary. At ζ = 0 the longitudinal modes have their shift for that direction. Here the interpolation may well make the lowest modes too soft.", "The remaining notes are on the crystal's structure and ground state.", "The ground state's band edges weren't searched for again with spin–orbit coupling, so its gap with that may be too wide."]}, "run_times": {"this_property": ["r²SCAN+rVV10 single point, 49 runs: from 13 s (20 atoms, 4×4×4 k-mesh) to 83 s (40 atoms, 32 k-points) on 16 vCPUs (AMD EPYC), summing to 40 min.", "r²SCAN DFPT permittivity and Born charges with their ground state (20 atoms, 54 k-points, further k-points of its own for the field's response): 92 s on 16 vCPUs (AMD EPYC).", "phonopy, phonon spectrum and thermal properties from given force constants (20 atoms): 3 s on 4 vCPUs (AMD EPYC).", "phonopy, phonon density of states from given force constants (20 atoms): 2 s on 4 vCPUs (AMD EPYC).", "phonopy, phonon dispersion from given force constants (20 atoms): 2 s on 4 vCPUs (AMD EPYC).", "Together these used 11 vCPU-hours."]}}